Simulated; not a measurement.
{"formula": "KLiThSe3", "space_group": "Cmcm", "property": "lattice thermal conductivity", "of": {"temperature_K": 600}, "method": {"name": "the phonons' Boltzmann equation with three-phonon, four-phonon and isotope scattering, and wave-like tunnelling between branches, on forces from r²SCAN+rVV10", "program": "The DFT code, phono3py 4.13 and FourPhonon 1.3, with our own scripts for the force constants", "known_error": "In our tests near 300 K, some in PBEsol, crystals that were too anharmonic for this method or had imaginary modes came out at 0.3 to 4 times the measured value."}, "notes": ["The crystal is taken as perfectly ordered, and any mixing of its elements on one kind of site, as in a solid solution, would usually lower the conductivity, and greatly if their masses differ widely.", "An element's sites are numbered in the order in which the structure lists them.", "Wavevectors q are in the reciprocal axes of the conventional cell. After ≡ comes the shortest equivalent one.", "The vibrations are calculated without spin–orbit coupling, which can shift them with such heavy atoms.", "The remaining notes are on the crystal's structure and ground state.", "The gap in r²SCAN+rVV10 is typically 20 to 30% too narrow, by our tests."], "caution": "Some of these results are doubtful; see the notes after them.", "structure": {"cell": {"a": 4.311, "b": 14.001, "c": 11.159}, "sites": [["K", "4c", 0, 0.2569, 0.25], ["Li", "4c", 0, 0.5355, 0.25], ["Th", "4a", 0, 0, 0], ["Se", "4c", 0, 0.9372, 0.25], ["Se", "8f", 0, 0.3687, 0.5595]], "relaxed_in": "r²SCAN+rVV10", "starting_structure": "a calculated one from the Open Quantum Materials Database"}, "values": {"conductivity_W_per_m_K": null}, "ground_state": {"method": "r²SCAN+rVV10", "program": "dft", "energy_above_hull_meV_per_atom": 2, "magnetic_order": "none"}, "notes_on_the_results": {"notes": ["The conductivity isn't settled, since in displacements as large as thermal motion's at 600 K the cubic forces are 31.4% of the harmonic ones, and we trust force constants of the lattice at rest only up to 30%. The fitted force constants give no imaginary phonon.", "Its phonons' widths are on average 8.5% of their frequencies, where we trust this perturbation theory only up to 8%. Without four-phonon scattering, whose calculated rates are unsure once they are so high, the mean width would be 4.9%. The solution itself came to 0.78 W/(m K), as a mean over directions. That and the figures below may be far off, and count as no values. In our tests, crystals that were too anharmonic mostly came out at 0.4 to 0.9 times their measured conductivities, but CuI at 4 times. The force constants were fitted to the forces in 118 randomly displaced supercells, with Born charges found by perturbation theory with r²SCAN.", "By direction, the solution came to 1.24 W/(m K) along a, 0.26 along b and 0.84 along c.", "The heat capacity is 1.45 MJ/(m³ K). In displacements as large as classical thermal motion's, the cubic forces are 31% of the harmonic ones. The strongest bonds set that figure, which says little of a loosely held atom. Over all the modes, most of which carry little heat, the phonons' widths are on average 8.5% of their frequencies, and would be 4.9% without four-phonon scattering. Four-phonon collisions make 25% of the scattering of those that carry the heat.", "Half of the heat is carried by phonons below 40 cm⁻¹, and nine tenths below 134, in a spectrum that reaches 424 and whose widest gap runs from 218 to 320. Half is carried by free paths of over 7.8 nm, in modes that hold 1.2% of the heat capacity. Half is carried by phonons that are faster than 1.9 km/s, and half by those that live longer than 3.9 ps. These medians follow whichever modes still carry the heat, so more scattering can raise them. Those figures are of the mean over directions. In the worst one, half of the heat is carried by modes that hold 0.29% of the heat capacity, and the carriers' velocities have a median component that way of 1.0 km/s, and their lifetimes a median of 5.5 ps. In the best, those are 0.75%, 1.7 km/s and 4.0 ps.", "By frequency, in steps of 20 cm⁻¹ from zero, the shares of the heat are 14, 36, 23, 8, 4, 4, 2, 4 and 2%, with 4% above 180. By branch, counted from the lowest at each wavevector, the first 6 carry 11, 22, 21, 11, 10 and 2%, and the other 30 together 23%.", "These are the 8 modes with the largest shares of the heat on this mesh of 750 wavevectors, each with its number of equivalent wavevectors, its frequency, speed and lifetime, and their joint share: branch 2 at q = (1/15, 0, 1/5), ×4, 20 cm⁻¹, 2.5 km/s, 37 ps, 3.9%; branch 3 at q = (1/15, 0, 0), ×2, 20 cm⁻¹, 3.9 km/s, 23 ps, 3.2%; branch 2 at q = (1/15, 0, 0), ×2, 12 cm⁻¹, 2.2 km/s, 49 ps, 2.2%; branch 2 at q = (1/15, 1/5, 1/5), ×8, 22 cm⁻¹, 2.3 km/s, 13 ps, 2.1%; branch 3 at q = (0, 0, 1/5), ×2, 25 cm⁻¹, 3.8 km/s, 13 ps, 2.1%; branch 2 at q = (0, 0, 1/5), ×2, 14 cm⁻¹, 2.2 km/s, 38 ps, 2.0%; branch 2 at q = (1/15, 1/5, 0), ×4, 13 cm⁻¹, 2.1 km/s, 22 ps, 1.5%; branch 4 at q = (2/15, 1/5, 1/5), ×8, 46 cm⁻¹, 3.4 km/s, 5.6 ps, 1.5%. The modes nearest Γ also stand for the longer waves that the mesh misses, so their shares, and those of the lowest frequencies, depend on the mesh. The four-phonon rates are sampled at random, so the lifetime and share of a mode that is scattered mostly that way can be far off.", "It would be 35% higher without four-phonon scattering, 1% higher with one isotope of each element, and 2% lower by relaxation times, which treat every collision as resisting the flow. Tunnelling between modes gives 16% of it, or 0.13 W/(m K), which is left out of the shares of the heat above. Our own correction for the longest sound waves, which phono3py's mesh samples poorly, gives 9% of the conductivity. In grains of 100 nm, whose walls scatter every phonon, it is 0.68 W/(m K), or 87% as much. That includes 0.13 W/(m K) of tunnelling, which was calculated again with the walls' scattering added to the modes' widths. Of the heat in those grains, tunnelling aside, half is carried below 45 cm⁻¹ and nine tenths below 148, and the lowest three branches carry 49%. With tunnelling, the conductivity within such a grain is 1.06 W/(m K) along a, 0.24 along b and 0.73 along c. Tunnelling isn't calculated again for the mean values without four-phonon scattering and with one isotope of each element, but is held at 0.13 W/(m K).", "By the fitted force constants, the lowest optical mode at Γ is 38 cm⁻¹, moving the atoms mostly along b, with 57% of its kinetic energy on Th and 36% on Se (33% on Se2); and the lowest mode of the waves that double the cell, at the zone-boundary point q = (1, 0, 0) ≡ (0, 1, 0), is 5 cm⁻¹, with 43% of its kinetic energy on Se (37% on Se2), 42% on Th and 14% on K. Under 40 cm⁻¹ the fit can be off by tens of cm⁻¹, and can hide a weak instability. A mode can be low because its atoms are heavy, so these shares needn't show which atom is held most loosely.", "At 600 K its phonons are strongly damped. Heat then also shifts their frequencies, which is left out, and can change the value by a third or more.", "In its harmonic spectrum, by frozen waves, a mode at Γ or on the zone's boundary is too soft, beside the calculation's noise, to be sure of its frequency or that it's real."]}, "run_times": {"this_property": ["Drawing of randomly displaced supercells: 2 s on 4 vCPUs (AMD EPYC).", "r²SCAN+rVV10 single point, 122 runs: from 7 s (36 atoms, 2×2×2 k-mesh) to 2.5 min (60 atoms, 16 k-points) on 16 vCPUs, summing to 48 min.", "r²SCAN DFPT permittivity and Born charges with their ground state (12 atoms, 81 k-points, further k-points of its own for the field's response): 20 s on 16 vCPUs (AMD EPYC).", "phono3py and FourPhonon, phonon Boltzmann transport with three-phonon scattering and randomly sampled four-phonon processes, after a fit of force constants to given forces (12 atoms, 750 three-phonon q-points): 4.3 min on 16 vCPUs (AMD EPYC).", "Together these used 14 vCPU-hours."]}}